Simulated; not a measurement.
{"formula": "TiO(IO3)2", "space_group": "Cmc2_1", "property": "phonon spectrum", "method": {"name": "harmonic phonons by finite displacements in r²SCAN+rVV10", "program": "The DFT code for the forces and phonopy 4.13 for the interpolation, with our own scripts for the force constants and sums", "known_error": "In our tests of r²SCAN on insulators without moments, the highest optical frequency at Γ, without any longitudinal shift, was typically 1.3% from the measured one (91 crystals) and the entropy at 298 K 1.2% (62), with nine in ten within about 6 and 4%, but one soft polar mode was 30% too low."}, "notes": ["The force constants are from frozen waves at 6 distinct wavevectors, on a superlattice that is at least 12 Å across.", "The LO–TO splitting is from Born charges and ε∞ found by perturbation theory with r²SCAN.", "The optical frequencies at Γ are without the shift of the longitudinal modes.", "The sums over the modes are given whether or not the crystal survives to each temperature, and leave out anharmonicity and thermal expansion.", "An instability between the calculated wavevectors could be missed, as could a weak one to a uniform strain.", "The Debye temperature is that of a Debye spectrum with the same mean frequency, and can lie far from the usual one, which rests on the sound waves.", "The dispersion's lines are in the reciprocal axes of the conventional cell, and run from Γ up to the wave that doubles the primitive cell. A point with * is interpolated, which is least sure for the lowest branches, and can make a real mode imaginary. At ζ = 0 the longitudinal modes have their shift for that direction.", "Wavevectors q are in the reciprocal axes of the conventional cell.", "The values leave out spin–orbit coupling.", "The remaining notes are on the crystal's structure and ground state.", "The gap in r²SCAN+rVV10 is typically 20 to 30% too narrow, by our tests."], "caution": "Some of these results are doubtful; see the notes after them.", "structure": {"cell": {"a": 10.173, "b": 8.062, "c": 7.186}, "sites": [["Ti", "4a", 0, 0.0054, 0], ["I", "8b", 0.2416, 0.3062, 0.2344], ["O", "4a", 0, 0.0752, 0.2328], ["O", "8b", 0.1369, 0.1678, 0.5429], ["O", "8b", 0.1378, 0.1701, 0.9266], ["O", "8b", 0.1695, 0.4918, 0.7356]], "relaxed_in": "r²SCAN+rVV10", "starting_structure": "a calculated one from the Materials Project"}, "values": {"has_imaginary_modes": false, "highest_frequency_cm-1": 883, "optical_frequencies_at_gamma_cm-1": [60, 68, 81, 89, 95, 121, 123, 126, 135, 138, 146, 150, 161, 177, 200, 208, 218, 219, 236, 237, 252, 261, 261, 273, 279, 291, 291, 306, 317, 326, 330, 346, 357, 361, 371, 376, 376, 383, 419, 423, 460, 467, 470, 532, 589, 631, 655, 684, 692, 694, 746, 772, 775, 784, 851, 858, 880], "highest_longitudinal_frequency_at_gamma_cm-1": 883, "frequencies_at_zone_boundary_cm-1": {"q = (1, 0, 0)": [15, 37, 82, 85, 92, 94, 98, 101, 107, 108, 109, 126, 143, 157, 160, 182, 186, 187, 196, 209, 225, 240, 242, 245, 256, 262, 274, 296, 297, 303, 306, 308, 327, 334, 339, 373, 374, 388, 390, 398, 403, 407, 442, 459, 481, 493, 543, 614, 636, 670, 680, 694, 725, 727, 773, 780, 822, 857, 863, 876], "q = (1, 0, 1/2)": [23, 23, 90, 90, 100, 100, 104, 104, 104, 104, 118, 118, 163, 163, 183, 183, 184, 184, 211, 211, 238, 238, 256, 256, 256, 256, 276, 276, 302, 302, 307, 307, 333, 333, 350, 350, 372, 372, 389, 389, 423, 423, 438, 438, 459, 459, 628, 628, 664, 664, 688, 688, 726, 726, 776, 776, 845, 845, 863, 863], "q = (1/2, 1/2, 0)": [38, 50, 66, 72, 83, 94, 95, 100, 110, 121, 126, 140, 143, 151, 161, 164, 176, 197, 212, 217, 233, 234, 241, 252, 258, 258, 268, 272, 297, 298, 304, 313, 322, 333, 348, 360, 367, 375, 379, 403, 405, 418, 446, 450, 469, 489, 536, 604, 631, 660, 687, 689, 702, 725, 796, 830, 830, 849, 853, 878], "q = (0, 0, 1/2)": [45, 45, 57, 57, 91, 91, 93, 93, 128, 128, 138, 138, 141, 141, 160, 160, 201, 201, 217, 217, 229, 229, 259, 259, 281, 281, 282, 282, 305, 305, 327, 327, 334, 334, 352, 352, 371, 371, 375, 375, 380, 380, 435, 435, 455, 455, 633, 633, 664, 664, 687, 687, 750, 750, 778, 778, 854, 854, 858, 858], "q = (1/2, 1/2, 1/2)": [66, 66, 78, 78, 89, 89, 98, 98, 116, 116, 134, 134, 156, 156, 172, 172, 202, 202, 211, 211, 237, 237, 253, 253, 260, 260, 284, 284, 297, 297, 318, 318, 332, 332, 352, 352, 367, 367, 376, 376, 412, 412, 438, 438, 456, 456, 630, 630, 664, 664, 691, 691, 711, 711, 826, 826, 839, 839, 855, 855]}, "dispersion_cm-1": {"(ζ, 0, 0)": {"ζ = 0": [0, 0, 0, 60, 68, 81, 89, 95, 123, 125, 126, 135, 137, 146, 150, 161, 177, 208, 218, 219, 223, 236, 237, 252, 261, 261, 279, 286, 291, 291, 306, 326, 330, 332, 357, 361, 371, 374, 376, 383, 414, 423, 456, 460, 467, 470, 532, 589, 631, 656, 684, 694, 746, 772, 775, 784, 805, 852, 858, 880], "ζ = 1/2*": [32, 47, 49, 64, 77, 81, 92, 96, 117, 119, 120, 135, 145, 152, 159, 161, 167, 206, 208, 222, 231, 235, 241, 248, 252, 269, 271, 290, 293, 299, 305, 314, 330, 334, 349, 362, 367, 375, 392, 394, 407, 420, 446, 454, 478, 484, 536, 610, 621, 664, 685, 693, 737, 746, 775, 781, 818, 854, 861, 878], "ζ = 1": [15, 37, 82, 85, 92, 94, 98, 101, 107, 108, 109, 126, 143, 157, 160, 182, 186, 187, 196, 209, 225, 240, 242, 245, 256, 262, 274, 296, 297, 303, 306, 308, 327, 334, 339, 373, 374, 388, 390, 398, 403, 407, 442, 459, 481, 493, 543, 614, 636, 670, 680, 694, 725, 727, 773, 780, 822, 857, 863, 876]}, "(0, ζ, 0)": {"ζ = 0": [0, 0, 0, 60, 68, 81, 89, 95, 121, 123, 126, 135, 137, 146, 150, 161, 177, 200, 208, 219, 234, 236, 244, 252, 261, 261, 273, 279, 291, 293, 306, 317, 326, 330, 346, 361, 371, 376, 376, 382, 415, 419, 430, 467, 470, 481, 532, 589, 631, 655, 684, 692, 696, 746, 772, 784, 851, 858, 858, 883], "ζ = 1/2*": [43, 55, 70, 71, 72, 98, 103, 107, 108, 116, 128, 136, 142, 146, 154, 180, 184, 190, 206, 212, 227, 243, 246, 251, 256, 268, 270, 270, 294, 297, 306, 321, 325, 334, 347, 356, 362, 371, 392, 395, 399, 417, 436, 464, 471, 484, 537, 599, 644, 648, 686, 689, 707, 712, 798, 827, 833, 836, 866, 880], "ζ = 1": [15, 37, 82, 85, 92, 94, 98, 101, 107, 108, 109, 126, 143, 157, 160, 182, 186, 187, 196, 209, 225, 240, 242, 245, 256, 262, 274, 296, 297, 303, 306, 308, 327, 334, 339, 373, 374, 388, 390, 398, 403, 407, 442, 459, 481, 493, 543, 614, 636, 670, 680, 694, 725, 727, 773, 780, 822, 857, 863, 876]}, "(0, 0, ζ)": {"ζ = 0": [0, 0, 0, 60, 68, 81, 89, 95, 121, 123, 126, 135, 139, 146, 150, 161, 177, 200, 208, 218, 220, 237, 252, 260, 261, 273, 279, 290, 291, 291, 317, 326, 330, 335, 346, 357, 363, 371, 376, 376, 383, 419, 423, 460, 467, 481, 589, 611, 655, 684, 692, 694, 746, 772, 775, 784, 810, 851, 858, 880], "ζ = 1/4*": [29, 33, 55, 63, 68, 84, 95, 96, 125, 126, 128, 132, 146, 147, 153, 171, 172, 206, 217, 218, 221, 232, 258, 261, 268, 277, 278, 289, 289, 303, 318, 328, 331, 340, 342, 356, 362, 372, 375, 377, 382, 412, 420, 452, 457, 472, 605, 630, 650, 685, 687, 690, 746, 762, 776, 780, 829, 851, 857, 876], "ζ = 1/2": [45, 45, 57, 57, 91, 91, 93, 93, 128, 128, 138, 138, 141, 141, 160, 160, 201, 201, 217, 217, 229, 229, 259, 259, 281, 281, 282, 282, 305, 305, 327, 327, 334, 334, 352, 352, 371, 371, 375, 375, 380, 380, 435, 435, 455, 455, 633, 633, 664, 664, 687, 687, 750, 750, 778, 778, 854, 854, 858, 858]}}, "density_of_states": {"bin_width_cm-1": 50, "percent_of_modes": [2, 10, 9, 8, 9, 11, 9, 9, 6, 4, 0, 1, 4, 5, 3, 2, 4, 4]}, "mean_frequency_cm-1": 361, "mean_frequency_by_element_cm-1": {"Ti": 308, "I": 199, "O": 415}, "debye_temperature_of_the_mean_frequency_K": 693, "widest_gap_cm-1": 39, "branch_groups": [{"branches": 46, "range_cm-1": [0, 493], "kinetic_energy_percent": {"O": 64, "I": 24, "Ti": 12}}, {"branches": 14, "range_cm-1": [532, 883], "kinetic_energy_percent": {"O": 90}}], "zero_point_energy_meV_per_atom": 67.2, "vibrational_free_energy_meV_per_atom": {"50 K": 67, "100 K": 65, "200 K": 54, "298 K": 36, "600 K": -55, "1000 K": -231}, "vibrational_entropy_J_per_K_mol_atoms": {"50 K": 1.9, "100 K": 6.0, "200 K": 14.2, "298 K": 21.1, "600 K": 35.9, "1000 K": 48.0}, "isochoric_heat_capacity_J_per_K_mol_atoms": {"50 K": 3.6, "100 K": 8.6, "200 K": 15.3, "298 K": 18.9, "600 K": 23.0, "1000 K": 24.2}, "isochoric_specific_heat_at_298_K_J_per_g_K": 0.458, "mean_on_site_force_constant_N_per_m": {"Ti": 340, "I": 576, "O": 216}, "rms_displacement_along_one_axis_at_298_K_Å": {"Ti": 0.076, "I": 0.089, "O": 0.113}, "rms_displacement_along_one_axis_at_0_K_Å": {"Ti": 0.04, "I": 0.035, "O": 0.063}, "rms_displacement_by_axis_at_298_K_Å": {"Ti": {"a": 0.076, "b": 0.086, "c": 0.063}, "I": {"a": 0.087, "b": 0.103, "c": 0.075}, "O": {"a": 0.113, "b": 0.118, "c": 0.109}}}, "ground_state": {"method": "r²SCAN+rVV10", "program": "dft", "energy_above_hull_meV_per_atom": 8, "magnetic_order": "none"}, "notes_on_the_results": {"notes": ["The zone's boundary is listed only where a wave doubles the cell. The softest mode there has 77% of its kinetic energy on I and 23% on O. O moves furthest.", "The displacements are rough, since they rest on long waves that slide layers, chains or molecules past one another."]}, "run_times": {"this_property": ["r²SCAN+rVV10 single point (20 atoms, 64 k-points): 25 s on 4 vCPUs (AMD EPYC).", "r²SCAN+rVV10 single point, 140 runs: from 11 s (20 atoms, 64 k-points) to 43 s (40 atoms, 32 k-points) on 16 vCPUs (AMD EPYC), summing to 54 min.", "r²SCAN DFPT permittivity and Born charges with their ground state (20 atoms, 60 k-points, further k-points of its own for the field's response): 39 s on 16 vCPUs (AMD EPYC).", "phonopy, phonon spectrum and thermal properties from given force constants (20 atoms): 4 s on 4 vCPUs (AMD EPYC).", "phonopy, phonon density of states from given force constants (20 atoms): 2 s on 4 vCPUs (AMD EPYC).", "phonopy, phonon dispersion from given force constants (20 atoms): 2 s on 4 vCPUs (AMD EPYC).", "Together these used 15 vCPU-hours."]}}